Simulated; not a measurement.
{"formula": "MgCdSe2", "space_group": "Pmc2_1", "property": "refractive index and optical absorption", "method": {"name": "r²SCAN+rVV10 by independent particles, moved to HSE06's gap, without excitons, local fields, phonons or spin–orbit coupling", "program": "dft", "known_error": "In our tests on 54 crystals with direct gaps over 1.2 eV, it missed the refractive index measured below the gap by 3% on average, while Abbe numbers were about a quarter too high, and absorption near the edge was often only half the measured."}, "notes": ["The onsets share the error of HSE06's gap. In our tests on 150 semiconductors to which it gave 1 to 4 eV, HSE06 missed the measured gap by 0.3 eV on average, and was up to about 1 eV too narrow in ionic ones.", "The remaining notes are on the crystal's structure and ground state.", "The gap in r²SCAN+rVV10 is typically 20 to 30% too narrow, by our tests."], "caution": "Some of these results are doubtful; see the notes after them.", "values": {"refractive_index_at_long_wavelengths": 2.26, "electronic_permittivity": 5.11, "refractive_index_at_589_nm": 2.4, "refractive_index_at_589_nm_by_polarisation": {"along a": 2.4, "along b": 2.4, "along c": 2.41}, "birefringence_at_long_wavelengths": 0.013, "birefringence_at_589_nm": 0.013, "abbe_number": null, "onset_of_direct_absorption_at_1_per_μm_eV": 2.62, "onset_above_band_gap_eV": 0.05, "onset_of_direct_absorption_at_10_per_μm_eV": 3.81, "direct_absorption_at_589_nm_per_μm": 0, "efficiency_of_an_ideal_solar_cell_0.5_μm_thick_by_direct_absorption_percent": 10.1}, "structure": {"cell": {"a": 4.265, "b": 7.364, "c": 6.928}, "sites": [["Mg", "2a", 0, 0.1665, 0], ["Cd", "2b", 0.5, 0.3317, 0.4983], ["Se", "2a", 0, 0.1594, 0.6297], ["Se", "2b", 0.5, 0.3269, 0.1157]], "relaxed_in": "r²SCAN+rVV10", "starting_structure": "a calculated one from the Alexandria database"}, "ground_state": {"method": "r²SCAN+rVV10", "program": "dft", "energy_above_hull_meV_per_atom": 12, "magnetic_order": "none"}, "notes_on_the_results": {"notes": ["Every transition is moved up by 0.45 eV, which makes the least direct gap 2.57 eV, as in HSE06. That is also its band gap.", "The transition across r²SCAN+rVV10's least direct gap, at Γ, is allowed: its Kane energy 2|p|²/m is 3.57 eV, as a mean over polarisations (11 along a, 0.00 along b and 0.00 along c). Another strong transition lies only 0.04 eV higher, and isn't counted.", "The polarisations' onsets lie close together: their spread, from where one reaches 1 per μm to where all do, is 0.04 eV.", "Up to 10 eV, the mean ε₂, smoothed, has peaks of 7.1 at 4.9 eV, 7.5 at 6.5 eV and 7.3 at 8.1 eV.", "The mean index rises by 0.1742 from 656 to 486 nm, for an Abbe number of 8.1, which doesn't count, since the crystal absorbs at or near those wavelengths.", "Sunlight (AM1.5G) offers 5.4 mA/cm² above the band gap of 2.57 eV, of which a film 500 nm thick on a mirror, with no reflection at its front, absorbs 4.9. With only the radiative loss of a perfect absorber with that gap, a film's efficiency would be 10.1%.", "Spin–orbit coupling, which is left out, narrows the least direct gap by 0.12 eV, and may move the onsets by as much."]}, "run_times": {"this_property": ["HSE06 single point with band energies (8 atoms, 54 k-points, bands at 5 k-points): 27 s on 16 vCPUs (AMD EPYC).", "r²SCAN+rVV10 single point with independent-particle optics, 2 runs (8 atoms, 90 k-points): 26 s (1 k-point for the optics, 15 empty bands) and 3.4 min (40 empty bands) on 4 vCPUs (AMD EPYC).", "Together these used 23 vCPU-minutes."]}}